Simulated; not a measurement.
{"formula": "BaGeB2Se6", "space_group": "P1", "property": "Seebeck coefficient against doping and temperature", "of": {"carriers": "electrons"}, "method": {"name": "Boltzmann equation at a constant relaxation time, on r²SCAN's bands with spin–orbit coupling", "program": "The DFT code and BoltzTraP2 26.3.1", "known_error": "In our only tests with gaps over 1 eV in r²SCAN, on three oxides and TiCoSb, whose gaps reach 2.2 eV, it fell short of all 14 measured coefficients, typically by a third."}, "notes": ["BoltzTraP2 interpolated the bands from 492 k-points that symmetry leaves distinct, and misses further points near the edges by about 1 meV.", "Each mass is that of one parabolic band with as many electrons and the same conductivity or Seebeck coefficient.", "The values without an axis are for grains of all orientations side by side. In so low a symmetry the axes are the conductivity's principal ones, which are found anew at each doping and temperature.", "While one sign of carrier conducts, the coefficient depends on how the relaxation time changes with energy, and not on its length. The second set of values has scattering in proportion to the density of states, which in doped crystals missed measurements by more, nearly always falling short, and sometimes had the wrong sign.", "The highest power factor is sought among the dopings of 10¹⁷ to 10²¹ per cm³ that give the coefficient the carriers' own sign, and leave the Fermi level within 0.5 eV of the gap.", "Doping only moves the Fermi level in the static crystal's bands, which is crude at 10²¹ per cm³. Phonon drag and polarons are left out, and whether the crystal can be so doped or so heated isn't calculated.", "The remaining notes are on the crystal's structure and ground state.", "The gap in r²SCAN is typically 20 to 30% too narrow, by our tests."], "structure": {"cell": {"a": 6.151, "b": 6.289, "c": 6.422, "alpha": 102.78, "beta": 98.16, "gamma": 100.88}, "sites": [["Ba", "1a", 0, 0, 0], ["Ge", "1a", 0.4555, 0.2016, 0.5928], ["B", "1a", 0.185, 0.6051, 0.4301], ["B", "1a", 0.6118, 0.4665, 0.1904], ["Se", "1a", 0.1144, 0.3165, 0.5376], ["Se", "1a", 0.3106, 0.565, 0.1492], ["Se", "1a", 0.3901, 0.8558, 0.6922], ["Se", "1a", 0.5648, 0.1526, 0.2479], ["Se", "1a", 0.7351, 0.4302, 0.8992], ["Se", "1a", 0.8817, 0.7108, 0.3939]], "relaxed_in": "r²SCAN", "starting_structure": "a guess, made by putting other elements into another crystal's structure, and relaxing or resizing it with learned potentials"}, "values": {"net_doping_per_cm3": [1e+18, 1e+19, 1e+20, 1e+21], "seebeck_coefficient_microvolt_per_K": {"300 K": [-644, -447, -260, -101], "600 K": [-729, -530, -333, -138], "900 K": [-753, -555, -356, -154]}, "seebeck_coefficient_with_scattering_by_density_of_states_microvolt_per_K": {"300 K": [-526, -331, -155, -64], "600 K": [-659, -461, -268, -105], "900 K": [-714, -516, -319, -132]}, "seebeck_coefficient_by_axis_microvolt_per_K": {"best conducting": {"300 K": [-634, -437, -251, -92], "600 K": [-718, -519, -322, -127], "900 K": [-743, -545, -346, -144]}, "second": {"300 K": [-642, -445, -260, -107], "600 K": [-734, -536, -339, -148], "900 K": [-761, -563, -364, -163]}, "third": {"300 K": [-680, -483, -293, -115], "600 K": [-748, -550, -352, -149], "900 K": [-764, -566, -367, -162]}}, "conductivity_over_relaxation_time_1e18_per_ohm_m_s": {"300 K": [0.016, 0.16, 1.6, 13], "600 K": [0.012, 0.12, 1.2, 11], "900 K": [0.0096, 0.096, 0.95, 8.3]}, "conductivity_over_relaxation_time_by_axis_1e18_per_ohm_m_s": {"best conducting": {"300 K": [0.027, 0.27, 2.6, 20], "600 K": [0.019, 0.19, 1.8, 15], "900 K": [0.014, 0.14, 1.4, 11]}, "second": {"300 K": [0.015, 0.14, 1.4, 12], "600 K": [0.011, 0.11, 1.1, 9.8], "900 K": [0.0089, 0.089, 0.88, 7.9]}, "third": {"300 K": [0.008, 0.08, 0.81, 8.1], "600 K": [0.0076, 0.075, 0.75, 6.9], "900 K": [0.0063, 0.063, 0.63, 5.6]}}, "fermi_level_above_the_conduction_band_bottom_eV": {"300 K": [-0.12, -0.06, 0.01, 0.1], "600 K": [-0.31, -0.19, -0.07, 0.07], "900 K": [-0.52, -0.35, -0.17, 0.03]}, "conductivity_mass_in_electron_masses": {"300 K": [1.7, 1.7, 1.8, 2.1], "600 K": [2.3, 2.3, 2.3, 2.7], "900 K": [2.9, 2.9, 3.0, 3.4]}, "seebeck_mass_in_electron_masses": {"300 K": [3.2, 3.2, 3.4, 3.6], "600 K": [3.1, 3.1, 3.1, 2.7], "900 K": [2.5, 2.5, 2.5, 2.1]}, "highest_power_factor_over_relaxation_time_1e10_W_per_m_K2_s": {"300 K": 16, "600 K": 22, "900 K": 21}, "doping_at_that_power_factor_per_cm3": {"300 K": 5e+20, "600 K": 6e+20, "900 K": 6e+20}, "seebeck_coefficient_at_that_power_factor_microvolt_per_K": {"300 K": -148, "600 K": -184, "900 K": -196}, "gap_of_these_bands_eV": 2.06}, "ground_state": {"method": "r²SCAN", "program": "dft", "energy_above_hull_meV_per_atom": 0, "magnetic_order": "none"}, "notes_on_the_results": {"notes": ["The bands have a gap of 2.06 eV, against a gap of 2.15 eV without spin–orbit coupling.", "Within 0.3 eV of their bottom, the conduction bands have minima at a point near k = (0.37, −0.52, 0.42) (2 valleys, in one spin–orbit branch), at a point near k = (0.38, −0.55, 0.43) (2 valleys, in one spin–orbit branch, 0.03 eV higher) and at the zone-boundary point k = (0, 0.5, 0) (one valley, 0.05 eV higher). Here k is in the reciprocal axes of the conventional cell. Valleys with a barrier of under 15 meV between them count as one. Where the coupling parts the spins, a valley that is named for a point may lie beside it."]}, "run_times": {"this_property": ["r²SCAN+SOC single point with band energies, 4 runs (10 atoms, 48 k-points): from 62 s (bands at 91 k-points) to 2.4 min (bands at 154 k-points) on 16 vCPUs (Intel Xeon), summing to 7.2 min.", "BoltzTraP2, band interpolation and Boltzmann transport (10 atoms, 16 bands, 492 irreducible k-points): 10 s on 4 vCPUs (AMD EPYC).", "BoltzTraP2, band interpolation and search for valleys (10 atoms, 16 bands, 492 irreducible k-points): 6 s on 4 vCPUs (AMD EPYC).", "Together these used 1.9 vCPU-hours."]}}